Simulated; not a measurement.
{"formula": "Na3CePu2S6", "space_group": "C2/m", "property": "magnetic ground state among collinear orders", "method": {"name": "r²SCAN", "program": "dft", "known_error": "On compounds of Ce, Yb and the actinides in our tests, it told rightly whether a magnet has a net moment or is an antiferromagnet in 29 of 41, and gave moments to 30 of 43 that have no magnetic order."}, "notes": ["The moments are spins alone, and a site's is that within a sphere whose radius is about 0.4 of its atom's shortest bond.", "A label such as S1 counts that element's sites, in the structure's order.", "The values with spin–orbit coupling rest on a further run, with no atom moved and the spins started along c. All the others leave it out. A small change in Ce's spin doesn't show that the coupling matters little.", "r²SCAN leaves the 4f electron of trivalent Ce at the Fermi level, which can make an insulator a metal. A partly filled 4f shell has several states in r²SCAN, and a calculation can end in one that is up to 0.1 eV per atom above the lowest.", "A partly filled 5f shell has several states in r²SCAN, and a calculation can end in one that is up to 0.1 eV per atom above the lowest, with another gap and another ranking of the magnetic orders.", "The moments on plutonium are the spins alone, without the orbital moment, which opposes the spin and is usually as large or larger. The real moments on plutonium, and their order, may be quite different, or they may vanish. With five 5f electrons plutonium's real moment is about 1 μB at most, and with six it is zero, so a larger spin here doesn't mean a larger real moment.", "r²SCAN puts the filled 5f levels of plutonium too high and the empty ones too low, so the real gap may be much wider than r²SCAN's.", "The moment on Ce is the spin alone, without the orbital moment, which opposes the spin and is usually larger."], "caution": "Some of these results are doubtful; see the notes after them.", "values": {"magnetic_order": "ferromagnetic", "kind_of_order_is_decided_in_this_method": false, "net_moment_μB_per_formula_unit": 11.0, "magnetisation_T": 0.44, "site_moments_μB": {"Ce": 1.01, "Pu": 4.73, "S1": -0.05, "S2": -0.05}, "with_spin_orbit": {"sizes_of_spin_moments_μB": {"Ce": 1.01, "Pu": 4.55}, "net_spin_moment_μB_per_formula_unit": 10.68}, "without_it_on_the_same_k_points": {"sizes_of_spin_moments_μB": {"Ce": 1.01, "Pu": 4.73}, "net_spin_moment_μB_per_formula_unit": 11.0}}, "structure": {"cell": {"a": 7.107, "b": 12.404, "c": 7.01, "beta": 109.89}, "sites": [["Na", "2a", 0, 0, 0], ["Na", "4g", 0, 0.3328, 0], ["Ce", "2d", 0, 0.5, 0.5], ["Pu", "4h", 0, 0.1666, 0.5], ["S", "4i", 0.2393, 0, 0.7331], ["S", "8j", 0.246, 0.3314, 0.7319]], "relaxed_in": "r²SCAN", "starting_structure": "a calculated one from the Alexandria database"}, "ground_state": {"method": "r²SCAN", "program": "dft", "energy_above_hull_meV_per_atom": 0}, "notes_on_the_results": {"notes": ["By their coarse meshes of k-points, the list's energies can be several meV off.", "The magnetic order is undecided, since the lowest states are too close to rank with confidence. One of them has a net moment of 1.0 μB per formula unit, and the values are for another.", "No state is clearly lower than this one, of those found from 17 collinear starts. The list's distances and energies, per Ce or Pu atom, are from rougher runs with fewer k-points, on the structure relaxed from parallel spins. With the two compared states relaxed and with the full k-points, the lowest of them lies 0.9 meV per Ce or Pu atom below this state, which is too little to count. The gap depends on the order: in r²SCAN and on the same k-points, another state, with a net moment of 1.0 μB per formula unit, has a gap that is 0.12 eV wider. The list leaves out further states, from +2.9 up."]}}